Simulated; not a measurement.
{"title": "The binding of C–F pairs in Mo", "host": {"structure": "body-centred cubic", "space_group": "Im-3m (229)", "sites_in_the_supercell": 108, "its_shortest_side_Å": 13.4}, "method": "Plane-wave PAW DFT in VASP 6.6.1, at 0 K and with no zero-point energy, in one periodic supercell of the ideal crystal. The learned potential PET-MAD proposed starts, and r²SCAN relaxed them. PBEsol and RPBE are single points on those structures, scaled to each one's own volume, and might themselves prefer others. All three share r²SCAN's corrections for a denser k-mesh and for elastic images. Relaxations were at a fixed lattice, at 420 eV on a 2×2×2 Γ-centred mesh. The pairs' began shaken, and any symmetry that they nearly ended with was then made exact. The guests' values are from final single points at 500 eV, on a 3×3×3 Γ-centred mesh, with Gaussian smearing of 0.2 eV extrapolated to none. The denser mesh is 5×5×5 Γ-centred, with r²SCAN's density held, so VASP warns of its stress and forces, which aren't used. The potential relaxed 57 placings of the pair, and r²SCAN 4 of those: the nearest few, and the potential's lowest. So a lower form, or a bound one further apart, can have been missed. Sites are compared without the correction for images, with a replaced atom going to the bulk. No run with a guest had spin.", "definitions": "A binding energy is the total energy of the two lone guests' cells, less that of the pair's cell and the perfect one, so it's positive where they attract. It's corrected for each cell's elastic energy with its periodic images, by point dipoles in an anisotropic continuum, from r²SCAN's stresses and stiffness in all three methods. Each guest is on the site that r²SCAN found lowest for it alone, of those listed as tried, and may shift in a pair. Only the lowest place of each sort is given, and another, such as a second kind of void, can lie within 0.03 eV. The host lacks only the atoms that the guests replace. No further vacancy, antisite or third guest takes part, and nothing precipitates, though any of those may lie far lower. Spins are collinear, with no spin–orbit coupling. A relaxation volume is that by which the free crystal would swell, and a moment is that in the atom's own sphere. A guest's neighbours are the host's atoms up to 0.35 Å beyond its nearest. A lone guest's offset of under 0.1 Å from its site may only be left from a shaken start.", "lab_check": "Pairs of a substitutional and an interstitial guest missed our mark against measurements. For O with Ti, V and Ta in Nb, r²SCAN binds too weakly by 0.19, 0.14 and 0.24 eV (27, 25 and 80%), so its mean error is 37% of their mean binding, where the mark was 30%. The signs and the order are right. Those measurements (Lauf and Altstetter, Acta Metall. 27, 1979) rest on a model of trapping in alloys of a few per cent. No other host, and no interstitial but O, was checked.", "known_errors": "The cell's size is probably the largest error. Going from 108 to 256 atoms moved r²SCAN's binding energy of the closest pair by 0.004 eV (2%) for Al–Al in Cu and 0.005 (10%) for Cu–Cu in Al, but by 0.08 (48%) for Ti–O in Al, whose greatest fell by 0.06 (60%). So one of under about 0.1 eV may be the cell's, even where the methods agree. Relaxing at the coarser settings can leave 0.02 eV, which is 20% of a weak binding of 0.1 eV. In five cases, denser meshes moved r²SCAN's by up to 0.024 eV (at most 14% of a case's largest), and the other two methods', with the shared correction, by up to 0.04 (at most 42%). In two, a higher cutoff with harder datasets moved them by up to 0.008 eV (5%). Those tests moved a lone guest's relaxation volume by up to 1.3 Å³ (20%). A harder search with the same potential, from another seed, found no lower pair in 6 of 6 cases. All these tests were in Al or Cu, but for one of the self-consistent mesh in Mo. Halving the smearing moves a binding energy by 0.005 eV on average (5% of a weak one), and by up to 0.025. No second code has repeated these values.", "host's_volume_per_atom_Å³": {"r²SCAN": 15.7, "PBEsol": 15.36, "RPBE": 16.04}, "lone_guests_in_r²SCAN": {"C": {"site": "between the sites", "other_sites_tried_eV_above_it": {"off-centre in a vacancy of Mo": 1.43}, "neighbours_Å": "2 Mo at 1.95, 4 Mo at 2.18", "Bader_charge": -1.49, "relaxation_volume_Å³": 8.7, "principal_elastic_dipoles_eV": [8.5, 8.5, 27.2]}, "F": {"site": "off-centre in a vacancy of Mo", "other_sites_tried_eV_above_it": {"between the sites": 0.39}, "neighbours_Å": "1 Mo at 2.18, 4 Mo at 2.34", "off_its_site_Å": 1.05, "Bader_charge": -0.79, "relaxation_volume_Å³": -1.5, "principal_elastic_dipoles_eV": [-3.2, -2.1, -2.1]}}, "pairs": [{"distance_Å": 2.32, "binding_energy_eV": {"r²SCAN": 0.774, "PBEsol": 0.791, "RPBE": 0.638}, "of_which_the_corrections_eV": {"for_images": -0.021, "to_the_densest_mesh": -0.026}, "r²SCAN": {"shared_neighbours": 0, "change_in_relaxation_volume_Å³": -2.7, "host's_largest_move_Å": 0.32, "C": {"neighbours_Å": "1 Mo at 2.05, 2 Mo at 2.11, 2 Mo at 2.16", "Bader_charge": -1.27}, "F": {"neighbours_Å": "2 Mo at 2.07, 1 Mo at 2.16", "off_its_site_Å": 1.28, "Bader_charge": -0.77}}}, {"distance_Å": 2.51, "binding_energy_eV": {"r²SCAN": 1.535, "PBEsol": 1.536, "RPBE": 1.336}, "of_which_the_corrections_eV": {"for_images": -0.03, "to_the_densest_mesh": 0.007}, "r²SCAN": {"shared_neighbours": 0, "change_in_relaxation_volume_Å³": -5.0, "host's_largest_move_Å": 0.28, "C": {"neighbours_Å": "1 Mo at 2.09, 4 Mo at 2.13", "Bader_charge": -1.29}, "F": {"neighbours_Å": "1 Mo at 2.12, 4 Mo at 2.33", "off_its_site_Å": 1.17, "Bader_charge": -0.79}}}, {"distance_Å": 2.62, "binding_energy_eV": {"r²SCAN": 0.351, "PBEsol": 0.244, "RPBE": 0.274}, "of_which_the_corrections_eV": {"for_images": -0.006, "to_the_densest_mesh": 0.029}, "r²SCAN": {"shared_neighbours": 0, "change_in_relaxation_volume_Å³": 0.4, "host's_largest_move_Å": 0.4, "C": {"neighbours_Å": "1 Mo at 1.93, 1 Mo at 1.94, 2 Mo at 2.16, 1 Mo at 2.24", "Bader_charge": -1.33}, "F": {"neighbours_Å": "1 Mo at 2.16, 1 Mo at 2.19, 2 Mo at 2.31", "off_its_site_Å": 1.1, "Bader_charge": -0.78}}}, {"distance_Å": 3.02, "binding_energy_eV": {"r²SCAN": 0.232, "PBEsol": 0.173, "RPBE": 0.191}, "of_which_the_corrections_eV": {"for_images": -0.005, "to_the_densest_mesh": 0.003}, "r²SCAN": {"shared_neighbours": 2, "change_in_relaxation_volume_Å³": 0.5, "host's_largest_move_Å": 0.4, "C": {"neighbours_Å": "1 Mo at 1.94, 1 Mo at 1.96, 2 Mo at 2.18, 2 Mo at 2.23", "Bader_charge": -1.49}, "F": {"neighbours_Å": "1 Mo at 2.18, 2 Mo at 2.32, 2 Mo at 2.38", "off_its_site_Å": 1.1, "Bader_charge": -0.8}}}], "greatest_binding_energy_of_these_eV": {"r²SCAN": 1.535, "PBEsol": 1.536, "RPBE": 1.336}, "the_methods'_agreement": {"the_closest_form": "attracts in r²SCAN, PBEsol and RPBE", "each_method's_lowest_form": "attracts in r²SCAN, PBEsol and RPBE", "methods_that_prefer_another_form_than_r²SCAN's_by_over_0.02_eV": "none"}, "pairing_constant": {"about": "The number of pairs over the product of the lone guests' numbers, all three counted per host atom, in a dilute solution at equilibrium. It's summed over the listed forms that bind, each by its number of orientations, and has no vibrational or magnetic entropy, so it's good only to an order of magnitude at best. It's less sure where a lone guest rattles on its site, as F does in Cu, whose 24 orientations could as well count as one. The guests may not move fast enough to reach it.", "log10_at_100_°C": {"r²SCAN": 20.3, "PBEsol": 20.3, "RPBE": 17.6}, "log10_at_400_°C": {"r²SCAN": 11.0, "PBEsol": 11.0, "RPBE": 9.5}}, "atoms_near_r²SCAN's_lowest_pair_Å": "C 0.00 0.00 0.00; F 0.00 0.00 -2.51; Mo 0.00 0.00 2.09; Mo 0.00 0.00 -4.63; Mo -1.50 1.50 0.18; Mo -1.50 -1.50 0.18; Mo 1.50 -1.50 0.18; Mo 1.50 1.50 0.18; Mo 1.63 1.63 -2.91; Mo -1.63 -1.63 -2.91; Mo -1.63 1.63 -2.91; Mo 1.63 -1.63 -2.91; Mo 0.00 3.19 -1.35; Mo 3.19 0.00 -1.35; Mo -3.19 0.00 -1.35; Mo 0.00 -3.19 -1.35", "doubts": ["Some of these results are doubtful; see the notes after them."], "notes_on_the_results": {"doubts": ["Alone, F is in effect an interstitial bound to a vacancy, so part of a binding may be to the vacancy.", "r²SCAN's binding energy is still +0.23 eV in the farthest form, so further shells, and the guests' periodic images, may matter too."]}, "run_times": ["a reference's energy against its size, by r²SCAN in VASP (1 atoms): 62 s on 32 vCPUs (AMD EPYC).", "a reference's energy against its size, by PBEsol in VASP (1 atoms): 46 s on 32 vCPUs (AMD EPYC).", "a reference's energy against its size, by RPBE in VASP (1 atoms): 48 s on 32 vCPUs (AMD EPYC).", "a relaxation by r²SCAN at the quick settings, in VASP, 13 runs (108 to 109 atoms): 2,053 to 15,385 s each on 32 vCPUs (AMD EPYC, Intel Xeon).", "the strained host, for its stiffness, by r²SCAN in VASP, 6 runs (1 atoms): 311 to 1,766 s each on 32 vCPUs (AMD EPYC).", "tests of the perfect cell for a distortion and a moment, by r²SCAN in VASP (108 atoms): 12,443 s on 32 vCPUs (AMD EPYC).", "a single point by r²SCAN at the final settings, and on a denser mesh with its density held, in VASP, 9 runs (108 to 109 atoms): 3,736 to 22,067 s each on 32 vCPUs (AMD EPYC, Intel Xeon).", "a search with the learned potential PET-MAD, 9 runs: 36 to 146 s each on 8 vCPUs (AMD EPYC).", "a single point by PBEsol at the final settings, in VASP, 7 runs (108 to 109 atoms): 833 to 3,042 s each on 32 vCPUs (AMD EPYC).", "a single point by RPBE at the final settings, in VASP, 7 runs (108 to 109 atoms): 1,161 to 3,153 s each on 32 vCPUs (AMD EPYC, Intel Xeon)."]}